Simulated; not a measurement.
{"formula": "Y2ZrIn3", "space_group": "P4/mmm", "property": "optical response and colour of a metal", "method": {"name": "r²SCAN", "program": "dft", "known_error": "In our tests on 21 metals, its reflectance near 633 nm missed the measured one by 4 percentage points in the median, but by 19 to 28 in copper, TiN and AuAl₂, and in an earlier test by 38 in VN."}, "notes": ["The spectrum is that of independent particles, without local fields or spin–orbit coupling. The free electrons' damping isn't calculated, but taken as 0.1 eV. The transitions between bands are smeared by 0.1 eV, and their lifetimes, which would smooth peaks and dips, are left out.", "A reflectance is a flat surface's at normal incidence, and the colour is that of its mirror reflection in daylight. They and ε are means over polarisations. The film is free-standing and has that mean ε, and the sunlight is AM1.5G. The sphere is far smaller than the wavelength, and a value for a range is a mean over photon energy.", "These are the figures of the magnetic order that is given, and can change much with that order. The plasma energy and colour can be far off if the moments are false.", "The lowest plasmon is taken as the first energy at which ε₁ rises through zero with an ε₂ under 2, or under 5 if that zero is sharp. The strongest peak of energy loss can lie far higher. Over 8 eV ε₁ often grazes zero, so the plasmon can be many eV wide, and another zero could have counted. Its energy hasn't been tested against measurement.", "The remaining notes are on the crystal's structure and ground state.", "r²SCAN can give a metal moments that are too large, or that the real one lacks, and can choose the wrong order."], "caution": "The crystal's structure or ground state is in some doubt; see the notes after the results.", "structure": {"cell": {"a": 3.324, "c": 13.37}, "sites": [["Y", "2g", 0, 0, 0.3278], ["Zr", "1a", 0, 0, 0], ["In", "1d", 0.5, 0.5, 0.5], ["In", "2h", 0.5, 0.5, 0.1566]], "relaxed_in": "r²SCAN", "starting_structure": "a calculated one from the Alexandria database"}, "values": {"unscreened_plasma_energy_of_free_electrons_eV": 3.96, "least_unscreened_plasma_energy_over_polarisations_eV": 3.03, "polarisation_of_plasmon_and_onset": "across c", "lowest_plasmon_eV": 13.01, "interband_onset_eV": null, "reflectance_percent": {"450 nm": 48, "550 nm": 50, "633 nm": 50, "650 nm": 50}, "permittivity_at_633_nm": {"ε1": 3.7, "ε2": 19}, "interband_ε2": {"0.5 eV": 44, "0.75 eV": 29, "1 eV": 22, "1.25 eV": 20, "1.5 eV": 16, "2 eV": 19, "3 eV": 15, "5 eV": 8.9}, "colour_CIELAB": {"L*": 76, "a*": 0, "b*": 2, "C*": 2}, "sunlight_absorbed_by_an_opaque_piece_percent": 47, "daylight_through_a_10_nm_film_percent": 25, "width_of_hyperbolic_range_eV": 0.0, "absorption_of_a_small_sphere_in_water_um2_per_um3": {"400 to 700 nm": 15, "700 to 1350 nm": 6.8}, "mean_interband_ε2_from_800_to_2500_nm": 24}, "ground_state": {"method": "r²SCAN", "program": "dft", "energy_above_hull_meV_per_atom": 36, "magnetic_order": "antiferromagnetic", "kind_of_order_is_decided_in_this_method": false}, "notes_on_the_results": {"notes": ["The free electrons' plasma energy is 3.96 eV (4.4 across c and 3.0 along c). The plasmon is given for light polarised across c, where the crystal conducts best. That polarisation's ε₁ first rises through zero at 1.41 eV, but with an ε₂ of 17 that is too damped to count as a plasmon. The lowest zero that is sharp, or has little loss, is the plasmon at 13.01 eV.", "For light polarised across c, the ε₂ of the transitions between bands is already over 1 at 0.3 eV, the lowest energy that is looked at, so no onset is given. A clear window, in which it stays under 1 just above the plasmon, is looked for only where the plasmon lies under 5 eV.", "The absorption of a small sphere of it in water has no strong, clear peak between 0.5 and 5 eV, but rises to 56 μm² per μm³ by 5 eV. The sphere's plasmon needs ε₁ near −3.5 and a small ε₂.", "From 2.98 eV to 4.40 eV, ε₁ is negative for one polarisation and positive for another, and that is the widest of several such stretches. But to count as hyperbolic it has to be larger in size than ε₂ in both, and no such range is 0.05 eV wide. Within that stretch it comes nearest at 4.20 eV, where ε is −1.7 + 11i across c and 1.4 + 9.3i along c.", "The remaining notes are on the crystal's structure and ground state.", "The magnetic order is undecided, since the lowest states are too close to rank with confidence."]}, "run_times": {"this_property": ["r²SCAN single point with independent-particle optics (6 atoms, 576 k-points, 288-point k-mesh for the optics, 95 bands, k·p interpolation between the k-points, spin-polarised): 2.8 min on 4 vCPUs (AMD EPYC)."]}}